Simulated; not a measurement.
{"material": "amorphous SiO₂/largely crystalline HfO₂ with an oxide layer of 50% Ga and 50% Ta", "family": "dipole layers between amorphous silica and largely crystalline hafnia", "design": {"dopant": "Ta", "codopant": "Ga", "share": 50}, "added_cations_1e14_per_cm2": {"Ga": 3.63, "Ta": 3.63}, "method": "Learned potentials made this structure. NEP89 quenched the two films, and PET-MAD relaxed them, and then, with every mass set to 25 u, melted the middle of the stack at 5000 K, held it at 3200 K for 4.5 ps, cooled it to 1400 K in 9 ps and then to 100 K, and relaxed it. r²SCAN at 500 eV (PAW, Γ point, dipole correction) then relaxed it for up to 12 steps, towards 0.12 eV/Å. Atoms tagged 0 stayed where the potentials put them, and those tagged 2 moved as one body. The undoped stacks' and crystalline oxides' values were calculated beforehand in the DFT code, with the same PAW files. A threshold shift is the vacuum step of a blank, which is the same stack with a layer of HfO₂, less this stack's.", "check_against_measurements": "This method missed its check: for six elements, differences between mean shifts were 0.32 V off, where 0.25 was allowed and predicting no change gives 0.44. That supports a large change's direction, and not its size. The other quantities are unchecked. No measured shift was compared for Ga.", "limits": "There is no silicon channel, gate metal or fixed charge, and the layer was put at the interface by hand. The potentials have no explicit long-range electrostatics. PET-MAD's energies favour large dipoles more than r²SCAN's do, so it probably exaggerates differences between layers. The slab's free faces can set its gap. The melt's height is fixed by an assumed volume for each oxide, which the added thickness mostly repeats.", "note": "This is one small glass. Its step scatters from glass to glass by 0.6 to 1.2 V, depending on the layer, so only the mean of many is a prediction. A state's shares are as the DFT code divides it among the atoms, and another division would give other shares.", "zero_of_the_shifts": "The blank only adds HfO₂ to HfO₂, which should shift nothing, yet its vacuum step lies 0.26 ± 0.05 V from that of the stack with no layer, for an unknown cause. So the zero of these shifts is unsure by about that much, and those from the blank were mostly more negative than the measured ones.", "threshold_shift_of_all_cells_V": {"mean": 0.022, "standard_error": 0.058, "cells": 127, "mean_from_the_stack_with_no_layer": 0.29}, "r2SCAN": {"vacuum_step_hafnia_less_silica_eV": -0.524, "slab_gap_eV": 3.585, "highest_filled_state_shares": {"O": 0.95, "Si": 0.0, "Hf": 0.05, "Ga": 0.0, "Ta": 0.0}, "lowest_empty_state_shares": {"O": 0.39, "Si": 0.0, "Hf": 0.21, "Ga": 0.07, "Ta": 0.33}, "threshold_shift_V": -1.12, "largest_force_left_eV_per_angstrom": 0.058, "dopants": {"Ga": {"effective_coordination_number": 4.05, "oxygen_bond_angstrom": 1.877, "share_of_its_oxygens_on_Si": 0.13, "share_of_its_oxygens_on_Hf": 0.87}, "Ta": {"effective_coordination_number": 5.02, "oxygen_bond_angstrom": 1.95, "share_of_its_oxygens_on_Si": 0.09, "share_of_its_oxygens_on_Hf": 0.87}}, "Si_O_Si_bridges": 45, "oxygens_on_one_Si": 6, "O_O_bonds": 0}, "structure_from_the_learned_potentials": {"cell_angstrom": [10.5, 10.5, 29.0], "elements": "O O O O O O Si Si Si O O O Si O Si Si Si Si O O O O O Si O O O Si O O Si O O O Si O O O Si O O Si O O O O O Si Si O Si O O O O O Si O O Si O Si O Si Si Si O O Si O O O O Hf Hf O Hf Hf O O Hf O O O Hf O O O O O O O Hf O Hf O O O O O Hf Hf O O O Hf Hf Hf O Hf O Hf O O O Hf O Hf O O O O O Hf O O O O O Hf O O Hf O Hf O O O Hf O O Hf Hf O Ga O O O O O Ga O O O Ga O O Ta Ta O O O Ga O Ta O Ta O", "tags": "110011000000110100011000011101011011011011000001000010111000010101010111122221121222212121222121212221222112111121121212212111122212111111112212111111111111111111111111", "positions_angstrom": [[0.882, 5.509, 11.837], [2.976, 5.199, 10.186], [2.245, 6.961, 5.847], [9.739, 0.756, 5.06], [10.425, 1.298, 10.431], [7.089, 10.454, 10.099], [4.377, 3.445, 6.628], [8.325, 4.834, 6.409], [2.793, 5.748, 6.775], [3.972, 4.904, 5.996], [1.731, 2.239, 8.699], [9.006, 8.667, 5.388], [2.255, 0.086, 12.214], [4.696, 10.106, 10.36], [6.05, 4.673, 8.637], [7.516, 0.481, 11.574], [5.438, 9.182, 6.465], [8.047, 7.608, 6.185], [8.058, 1.578, 6.831], [1.493, 3.239, 11.12], [3.773, 7.662, 10.446], [2.16, 9.079, 7.598], [0.265, 2.458, 6.637], [9.608, 6.411, 8.42], [4.755, 3.789, 8.189], [7.038, 3.904, 9.671], [3.311, 9.392, 12.397], [10.31, 10.263, 10.977], [3.973, 8.956, 5.789], [8.825, 4.306, 11.617], [6.451, 1.424, 6.709], [7.541, 2.102, 11.568], [3.368, 4.44, 12.566], [10.213, 9.863, 7.268], [9.774, 5.621, 11.518], [9.5, 6.194, 10.025], [1.187, 9.284, 5.19], [5.49, 5.976, 9.402], [4.867, 4.022, 13.051], [9.506, 5.06, 7.521], [9.334, 6.504, 12.833], [2.203, 4.622, 11.463], [5.422, 9.258, 8.108], [1.712, 4.614, 7.247], [3.032, 2.526, 6.515], [6.487, 8.022, 6.058], [5.645, 2.652, 5.997], [3.913, 6.345, 9.56], [9.346, 2.083, 5.971], [3.34, 6.514, 8.088], [2.411, 8.58, 6.062], [6.914, 4.845, 7.256], [6.698, 0.188, 12.971], [8.411, 7.38, 7.794], [0.294, 9.345, 9.734], [0.798, 9.904, 12.2], [1.401, 1.932, 10.223], [0.404, 7.352, 8.191], [8.251, 6.157, 5.472], [1.647, 2.975, 7.269], [6.047, 0.08, 5.905], [4.401, 8.837, 11.34], [5.942, 1.275, 8.242], [7.371, 3.675, 11.238], [10.173, 9.781, 5.646], [5.761, 10.431, 9.179], [8.738, 3.546, 5.487], [2.46, 0.858, 10.801], [0.667, 8.96, 8.211], [6.132, 4.363, 12.066], [1.714, 2.369, 15.837], [2.321, 1.109, 13.431], [3.702, 4.484, 18.014], [2.064, 4.486, 22.407], [9.061, 4.48, 22.413], [0.312, 0.344, 22.116], [0.318, 7.069, 23.509], [5.385, 5.866, 18.774], [7.004, 7.041, 18.14], [7.315, 5.595, 22.128], [0.322, 7.943, 19.71], [7.315, 0.346, 22.122], [5.567, 5.926, 23.94], [0.297, 3.066, 21.924], [3.814, 1.816, 23.508], [6.92, 3.376, 15.501], [2.062, 0.676, 23.926], [8.712, 3.458, 17.944], [5.561, 3.114, 23.893], [4.388, 9.581, 18.15], [2.072, 8.369, 23.872], [3.831, 8.318, 21.92], [0.308, 1.818, 23.508], [10.377, 9.344, 18.2], [3.822, 7.072, 23.508], [6.278, 4.142, 17.891], [9.068, 8.367, 23.886], [7.814, 1.289, 19.262], [2.068, 5.93, 23.932], [2.056, 3.116, 23.874], [5.568, 9.731, 22.404], [0.158, 3.783, 19.716], [9.064, 0.671, 23.933], [3.817, 0.346, 22.114], [5.572, 8.368, 23.883], [7.308, 3.191, 19.49], [6.212, 1.507, 14.667], [5.567, 4.48, 22.416], [5.782, 7.229, 20.207], [5.936, 0.28, 18.496], [0.632, 5.855, 19.435], [3.092, 1.047, 15.182], [5.559, 0.671, 23.931], [2.034, 9.107, 20.227], [1.534, 7.448, 17.853], [7.311, 1.818, 23.515], [5.504, 4.394, 20.238], [9.063, 9.73, 22.406], [9.853, 4.229, 14.948], [9.07, 5.924, 23.937], [3.822, 3.067, 21.927], [9.774, 1.124, 16.97], [3.819, 5.593, 22.123], [0.825, 8.687, 16.486], [8.931, 7.108, 19.941], [5.785, 9.668, 20.279], [9.064, 9.542, 20.326], [9.055, 3.114, 23.891], [7.31, 3.064, 21.93], [2.066, 9.735, 22.4], [8.844, 4.254, 20.347], [0.314, 5.592, 22.122], [3.94, 8.571, 19.788], [2.121, 4.04, 20.315], [8.32, 10.183, 16.274], [0.199, 1.702, 19.342], [1.968, 10.337, 16.344], [0.704, 6.908, 15.311], [3.81, 3.119, 19.682], [5.434, 1.976, 19.415], [0.312, 8.317, 21.923], [7.32, 7.071, 23.515], [8.859, 2.902, 16.092], [7.321, 8.316, 21.925], [6.753, 7.198, 16.318], [0.95, 3.681, 17.834], [5.0, 4.841, 14.456], [5.005, 2.454, 13.365], [3.58, 6.704, 19.179], [9.619, 8.969, 15.525], [5.849, 9.202, 13.815], [5.563, 8.257, 12.315], [4.477, 2.452, 15.956], [2.835, 1.742, 18.525], [2.17, 5.728, 18.397], [6.516, 0.793, 16.627], [7.599, 9.462, 18.155], [5.265, 4.161, 16.231], [9.708, 6.066, 14.653], [8.178, 6.304, 15.611], [6.83, 8.744, 15.324], [4.777, 10.469, 14.7], [9.416, 0.381, 19.087], [8.268, 1.249, 14.901], [7.457, 8.174, 19.773], [8.888, 10.145, 11.699], [1.241, 1.824, 17.549], [5.226, 6.147, 16.611]]}, "structure_after_r2SCAN": {"cell_angstrom": [10.5, 10.5, 29.0], "elements": "O O O O O O Si Si Si O O O Si O Si Si Si Si O O O O O Si O O O Si O O Si O O O Si O O O Si O O Si O O O O O Si Si O Si O O O O O Si O O Si O Si O Si Si Si O O Si O O O O Hf Hf O Hf Hf O O Hf O O O Hf O O O O O O O Hf O Hf O O O O O Hf Hf O O O Hf Hf Hf O Hf O Hf O O O Hf O Hf O O O O O Hf O O O O O Hf O O Hf O Hf O O O Hf O O Hf Hf O Ga O O O O O Ga O O O Ga O O Ta Ta O O O Ga O Ta O Ta O", "tags": "110011000000110100011000011101011011011011000001000010111000010101010111122221121222212121222121212221222112111121121212212111122212111111112212111111111111111111111111", "positions_angstrom": [[0.873, 5.48, 11.818], [2.989, 5.246, 10.198], [2.245, 6.961, 5.847], [9.739, 0.756, 5.06], [10.483, 1.301, 10.47], [7.148, 10.493, 10.06], [4.377, 3.445, 6.628], [8.325, 4.834, 6.409], [2.793, 5.748, 6.775], [3.972, 4.904, 5.996], [1.731, 2.239, 8.699], [9.006, 8.667, 5.388], [2.291, 0.062, 12.214], [4.762, 10.125, 10.388], [6.05, 4.673, 8.637], [7.606, 0.564, 11.513], [5.438, 9.182, 6.465], [8.047, 7.608, 6.185], [8.058, 1.578, 6.831], [1.613, 3.214, 11.122], [3.884, 7.678, 10.493], [2.16, 9.079, 7.598], [0.265, 2.458, 6.637], [9.608, 6.411, 8.42], [4.755, 3.789, 8.189], [7.076, 3.956, 9.662], [3.374, 9.4, 12.429], [10.354, 10.257, 10.985], [3.973, 8.956, 5.789], [8.746, 4.486, 11.722], [6.451, 1.424, 6.709], [7.701, 2.176, 11.461], [3.346, 4.534, 12.603], [10.213, 9.863, 7.268], [9.776, 5.728, 11.538], [9.502, 6.204, 10.014], [1.187, 9.284, 5.19], [5.5, 5.986, 9.383], [4.83, 4.097, 13.085], [9.506, 5.06, 7.521], [9.495, 6.764, 12.76], [2.218, 4.641, 11.462], [5.422, 9.258, 8.108], [1.712, 4.614, 7.247], [3.032, 2.526, 6.515], [6.487, 8.022, 6.058], [5.645, 2.652, 5.997], [3.933, 6.381, 9.564], [9.346, 2.083, 5.971], [3.34, 6.514, 8.088], [2.411, 8.58, 6.062], [6.914, 4.845, 7.256], [6.78, 0.399, 12.911], [8.411, 7.38, 7.794], [0.308, 9.351, 9.726], [0.847, 9.851, 12.184], [1.462, 1.914, 10.231], [0.404, 7.352, 8.191], [8.251, 6.157, 5.472], [1.647, 2.975, 7.269], [6.047, 0.08, 5.905], [4.496, 8.867, 11.395], [5.942, 1.275, 8.242], [7.39, 3.738, 11.23], [10.173, 9.781, 5.646], [5.793, 10.431, 9.179], [8.738, 3.546, 5.487], [2.496, 0.803, 10.775], [0.667, 8.96, 8.211], [6.074, 4.268, 12.038], [2.199, 2.832, 15.708], [2.325, 1.115, 13.396], [4.161, 4.816, 17.872], [2.54, 4.809, 22.278], [9.537, 4.803, 22.285], [0.788, 0.667, 21.987], [0.794, 7.392, 23.38], [5.825, 6.206, 18.641], [7.442, 7.381, 18.032], [7.791, 5.918, 22.0], [0.782, 8.291, 19.575], [7.791, 0.669, 21.994], [6.043, 6.248, 23.811], [0.773, 3.389, 21.796], [4.29, 2.139, 23.38], [7.242, 3.682, 15.299], [2.538, 0.999, 23.797], [9.066, 3.765, 17.705], [6.037, 3.437, 23.764], [4.842, 9.914, 18.052], [2.548, 8.692, 23.743], [4.307, 8.641, 21.791], [0.785, 2.14, 23.379], [10.858, 9.706, 18.049], [4.298, 7.394, 23.379], [6.715, 4.48, 17.762], [9.544, 8.69, 23.757], [8.271, 1.621, 19.128], [2.544, 6.252, 23.803], [2.532, 3.439, 23.746], [6.044, 10.054, 22.275], [0.667, 4.136, 19.604], [9.54, 0.994, 23.804], [4.293, 0.669, 21.985], [6.048, 8.69, 23.754], [7.774, 3.524, 19.333], [6.504, 1.75, 14.672], [6.043, 4.803, 22.287], [6.223, 7.557, 20.086], [6.386, 0.601, 18.402], [1.13, 6.229, 19.35], [3.434, 1.471, 14.939], [6.035, 0.994, 23.802], [2.503, 9.417, 20.093], [1.945, 7.759, 17.651], [7.788, 2.14, 23.387], [5.968, 4.737, 20.103], [9.539, 10.053, 22.278], [10.275, 4.567, 14.82], [9.546, 6.247, 23.808], [4.298, 3.39, 21.798], [10.179, 1.491, 16.744], [4.295, 5.916, 21.995], [1.303, 9.075, 16.334], [9.392, 7.449, 19.811], [6.271, 9.994, 20.158], [9.551, 9.876, 20.187], [9.531, 3.437, 23.762], [7.786, 3.387, 21.802], [2.542, 10.058, 22.271], [9.329, 4.554, 20.186], [0.79, 5.915, 21.994], [4.406, 8.883, 19.669], [2.609, 4.396, 20.199], [8.768, 10.505, 16.104], [0.619, 2.067, 19.144], [2.346, 10.832, 16.304], [1.172, 7.289, 15.099], [4.277, 3.447, 19.57], [5.895, 2.307, 19.29], [0.788, 8.64, 21.794], [7.796, 7.394, 23.386], [9.216, 3.22, 15.882], [7.797, 8.638, 21.796], [7.216, 7.507, 16.212], [1.418, 4.069, 17.722], [5.09, 5.003, 14.395], [4.854, 2.528, 13.5], [4.017, 7.057, 18.978], [10.091, 9.318, 15.384], [6.042, 9.42, 13.828], [5.69, 8.392, 12.379], [4.92, 2.689, 16.003], [3.245, 2.11, 18.443], [2.596, 6.053, 18.21], [6.948, 1.08, 16.518], [8.075, 9.798, 18.026], [5.621, 4.446, 16.165], [10.156, 6.412, 14.541], [8.726, 6.682, 15.62], [7.237, 9.038, 15.201], [5.032, 10.682, 14.757], [9.862, 0.712, 18.929], [8.563, 1.522, 14.707], [7.915, 8.504, 19.646], [8.924, 10.155, 11.686], [1.702, 2.166, 17.39], [5.697, 6.459, 16.45]]}, "run_times": ["melt and quench of 2 cells with the learned potential PET-MAD, 64 runs (168 atoms): 1,980 to 5,431 s each on 4 vCPUs (AMD EPYC, Intel Xeon).", "r²SCAN relaxation, 128 runs (168 atoms): 87 to 1,129 s each on 16 vCPUs (AMD EPYC, Intel Xeon).", "HSE06 single point, 4 runs (168 atoms): 411 to 964 s each on 16 vCPUs (AMD EPYC, Intel Xeon)."]}